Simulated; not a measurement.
{"material": "amorphous SiO₂/largely crystalline HfO₂ with an oxide layer of 50% Ba and 50% Tl, at 10.9×10¹⁴ cations/cm²", "family": "thinner and thicker dipole layers between amorphous silica and largely crystalline hafnia", "design": {"dopant": "Tl", "codopant": "Ba", "share": 50, "cations": 12}, "added_cations_1e14_per_cm2": {"Ba": 5.44, "Tl": 5.44}, "method": "Learned potentials made this structure. NEP89 quenched the two films, and PET-MAD relaxed them, and then, with every mass set to 25 u, melted the middle of the stack at 5000 K, held it at 3200 K for 4.5 ps, cooled it to 1400 K in 9 ps and then to 100 K, and relaxed it. r²SCAN at 500 eV (PAW, Γ point, dipole correction) then relaxed it for up to 12 steps, towards 0.12 eV/Å. Atoms tagged 0 stayed where the potentials put them, and those tagged 2 moved as one body. The undoped stacks' and crystalline oxides' values were calculated beforehand in the DFT code, with the same PAW files. A threshold shift is the vacuum step of a blank, which is the same stack with a layer of HfO₂, less this stack's. The blank's layer has as many cations as this one. What HSE06 adds to the blank is taken from a blank with eight. No cell was tested for whether bonds still join the silica to the hafnia.", "check_against_measurements": "At this dose the method failed its check. With La, Al and Y, mean shifts from the blank were 0.37 V off, where predicting no shift gives 0.29, though the three came out in the measured order. From the stack with no layer, which wasn't the check's zero, they were 0.20 V off. The measured values were interpolated or scaled from other doses, and the other elements and quantities are unchecked at this one. No measured shift was compared for Ba. No measured shift was compared for Tl.", "limits": "There is no silicon channel, gate metal or fixed charge, and the layer was put at the interface by hand. The potentials have no explicit long-range electrostatics. PET-MAD's energies favour large dipoles more than r²SCAN's do, so it probably exaggerates differences between layers. The slab's free faces can set its gap. The melt's height is fixed by an assumed volume for each oxide, which the added thickness mostly repeats.", "note": "This is one small glass. Its step scatters from glass to glass by 0.6 to 1.2 V, depending on the layer, so only the mean of many is a prediction. A state's shares are as the DFT code divides it among the atoms, and another division would give other shares.", "zero_of_the_shifts": "The blank only adds HfO₂ to HfO₂, which should shift nothing, yet its vacuum step lies 0.41 ± 0.05 V from that of the stack with no layer, for an unknown cause. So the zero of these shifts is unsure by about that much, and those from the blank were mostly more negative than the measured ones.", "threshold_shift_of_all_cells_V": {"mean": -1.543, "standard_error": 0.081, "cells": 124, "mean_from_the_stack_with_no_layer": -1.138}, "r2SCAN": {"vacuum_step_hafnia_less_silica_eV": -1.524, "slab_gap_eV": 2.378, "highest_filled_state_shares": {"Si": 0.01, "O": 0.56, "Hf": 0.01, "Ba": 0.03, "Tl": 0.39}, "lowest_empty_state_shares": {"Si": 0.0, "O": 0.37, "Hf": 0.1, "Ba": 0.03, "Tl": 0.49}, "threshold_shift_V": -0.274, "largest_force_left_eV_per_angstrom": 0.219, "dopants": {"Ba": {"effective_coordination_number": 4.79, "oxygen_bond_angstrom": 2.72, "share_of_its_oxygens_on_Si": 0.7, "share_of_its_oxygens_on_Hf": 0.35}, "Tl": {"effective_coordination_number": 3.09, "oxygen_bond_angstrom": 2.539, "share_of_its_oxygens_on_Si": 0.29, "share_of_its_oxygens_on_Hf": 0.65}}, "Si_O_Si_bridges": 42, "oxygens_on_one_Si": 12, "O_O_bonds": 0}, "structure_from_the_learned_potentials": {"cell_angstrom": [10.5, 10.5, 31.0], "elements": "Si O Si O O O O Si Si Si O Si Si O O O O O Si O O O Si Si O O Si O O Si Si O Si O O O O O Si O O Si O O O O O Si Si O O O O Si Si O O O O O O Si Si O O O O Si O Si O O O Hf Hf O Hf Hf O Hf Hf O O O O O O O O O Hf Hf Hf O O O O O O O Hf Hf Hf Hf O O O O Hf O O O Hf O O Hf O O O O O Hf O O O O O Hf O O O O Hf O Hf Hf Hf Hf O O O O O Hf O Ba Tl O Ba Ba O O O Tl O Tl Tl O O Ba Tl O Ba Tl Ba", "tags": "111110010000110110011101010101100001001110000101001011000001110010111011222111211211211111222111121211121212111112122212112122121112111112111221111111111111111111111", "positions_angstrom": [[6.57, 6.867, 9.672], [8.27, 9.683, 12.123], [2.354, 4.876, 11.614], [3.192, 0.811, 11.994], [7.29, 0.256, 9.909], [4.228, 0.771, 5.981], [3.615, 0.023, 8.336], [0.205, 5.123, 9.551], [8.544, 1.323, 6.097], [1.654, 8.799, 6.602], [7.317, 7.693, 6.078], [6.32, 3.353, 6.133], [7.374, 5.587, 12.428], [7.182, 2.971, 9.958], [10.498, 6.438, 8.522], [6.714, 5.869, 10.934], [8.615, 6.527, 12.845], [3.289, 8.769, 6.432], [4.272, 9.977, 6.951], [7.322, 8.196, 10.166], [0.521, 0.63, 12.164], [6.182, 5.732, 13.488], [1.027, 1.058, 5.813], [5.753, 2.995, 9.177], [3.034, 5.487, 7.998], [7.267, 3.371, 14.96], [7.544, 6.204, 6.721], [0.865, 5.436, 11.014], [8.376, 9.32, 7.962], [3.89, 2.225, 11.531], [8.502, 3.529, 10.66], [3.107, 3.1, 7.107], [0.102, 6.146, 6.943], [7.594, 2.522, 5.549], [7.888, 10.376, 5.681], [9.668, 2.378, 10.812], [9.104, 5.886, 6.414], [1.35, 9.315, 8.143], [1.979, 0.112, 12.811], [9.849, 10.481, 9.813], [9.175, 4.691, 9.774], [2.081, 4.222, 7.643], [1.308, 1.248, 7.418], [0.946, 4.78, 6.635], [2.177, 1.953, 5.034], [2.607, 3.283, 11.364], [8.712, 1.345, 7.742], [7.039, 9.554, 11.057], [7.343, 9.203, 6.682], [6.665, 4.953, 6.141], [4.684, 2.132, 10.066], [1.139, 9.95, 5.554], [5.67, 9.554, 11.842], [4.1, 5.695, 9.21], [8.544, 0.18, 8.866], [5.803, 9.532, 7.073], [6.145, 2.661, 7.612], [0.892, 7.412, 6.293], [7.179, 6.339, 8.3], [8.064, 4.047, 12.144], [1.161, 3.94, 8.962], [0.171, 1.103, 10.667], [2.012, 0.276, 8.53], [4.918, 3.121, 5.296], [3.359, 5.742, 10.649], [10.025, 1.533, 5.452], [1.603, 1.037, 9.89], [7.347, 2.331, 16.197], [5.144, 4.487, 9.12], [3.613, 2.255, 5.807], [4.975, 7.07, 9.307], [4.891, 2.679, 12.684], [2.073, 9.639, 24.117], [9.079, 7.968, 25.247], [0.34, 5.531, 23.639], [7.353, 6.177, 17.621], [9.093, 2.68, 23.081], [8.921, 2.659, 19.101], [9.088, 4.541, 24.144], [3.676, 5.518, 19.58], [5.562, 7.597, 21.496], [7.33, 6.722, 25.375], [1.948, 4.283, 15.863], [7.369, 1.114, 22.88], [5.577, 1.575, 24.821], [1.998, 9.846, 20.25], [7.048, 8.976, 21.469], [4.265, 3.671, 19.524], [4.261, 0.707, 18.992], [9.019, 1.899, 21.096], [3.82, 0.24, 24.654], [7.321, 0.239, 24.666], [5.576, 7.976, 25.24], [4.03, 8.98, 21.479], [3.843, 3.625, 22.593], [5.581, 6.583, 19.735], [2.166, 7.147, 19.723], [3.832, 9.162, 25.957], [7.396, 1.105, 19.055], [9.08, 1.571, 24.837], [0.354, 6.048, 19.437], [2.122, 5.961, 16.774], [3.64, 0.488, 20.884], [3.84, 5.534, 23.637], [3.791, 6.263, 21.643], [2.078, 1.575, 24.819], [7.376, 6.314, 21.64], [2.068, 7.069, 23.44], [7.529, 5.67, 19.49], [3.833, 1.104, 22.857], [0.335, 3.667, 22.584], [5.604, 1.526, 21.055], [2.075, 2.653, 23.025], [5.59, 4.548, 24.134], [0.344, 6.583, 17.473], [0.319, 0.237, 24.664], [5.57, 7.068, 23.435], [3.829, 6.72, 25.378], [7.069, 3.704, 19.492], [0.325, 9.157, 25.966], [5.907, 2.511, 17.011], [7.468, 0.441, 20.972], [7.319, 9.16, 25.966], [3.956, 5.967, 17.626], [2.089, 4.545, 24.136], [0.33, 6.717, 25.384], [7.321, 3.631, 22.612], [7.344, 5.532, 23.637], [0.277, 1.118, 22.84], [1.939, 0.47, 14.392], [10.434, 1.279, 18.983], [5.578, 9.64, 24.105], [5.591, 2.318, 18.973], [1.857, 4.8, 18.811], [9.094, 7.997, 21.523], [0.345, 0.449, 20.851], [5.576, 2.636, 23.041], [2.076, 7.971, 25.246], [9.117, 9.836, 20.415], [0.343, 6.412, 21.568], [0.359, 8.986, 21.913], [9.082, 7.064, 23.439], [9.073, 9.635, 24.12], [2.087, 8.0, 21.518], [8.635, 2.816, 17.125], [10.14, 8.066, 11.441], [0.823, 3.062, 14.167], [9.63, 8.56, 15.293], [4.177, 7.581, 12.696], [7.164, 1.521, 13.104], [1.925, 8.987, 12.661], [7.581, 0.809, 15.71], [9.467, 4.579, 19.418], [1.177, 8.856, 15.003], [2.674, 7.378, 15.47], [7.514, 8.523, 14.189], [5.554, 7.723, 17.321], [2.063, 1.775, 21.088], [2.596, 5.305, 13.103], [8.817, 5.504, 15.711], [2.745, 9.695, 17.83], [9.058, 7.178, 19.7], [8.86, 9.827, 17.469], [2.068, 2.52, 17.86], [4.65, 4.133, 14.785]]}, "structure_after_r2SCAN": {"cell_angstrom": [10.5, 10.5, 31.0], "elements": "Si O Si O O O O Si Si Si O Si Si O O O O O Si O O O Si Si O O Si O O Si Si O Si O O O O O Si O O Si O O O O O Si Si O O O O Si Si O O O O O O Si Si O O O O Si O Si O O O Hf Hf O Hf Hf O Hf Hf O O O O O O O O O Hf Hf Hf O O O O O O O Hf Hf Hf Hf O O O O Hf O O O Hf O O Hf O O O O O Hf O O O O O Hf O O O O Hf O Hf Hf Hf Hf O O O O O Hf O Ba Tl O Ba Ba O O O Tl O Tl Tl O O Ba Tl O Ba Tl Ba", "tags": "111110010000110110011101010101100001001110000101001011000001110010111011222111211211211111222111121211121212111112122212112122121112111112111221111111111111111111111", "positions_angstrom": [[6.567, 6.898, 9.666], [8.22, 9.714, 12.154], [2.384, 4.924, 11.603], [3.234, 0.848, 11.848], [7.289, 0.275, 9.902], [4.228, 0.771, 5.981], [3.615, 0.023, 8.336], [0.215, 5.164, 9.572], [8.544, 1.323, 6.097], [1.654, 8.799, 6.602], [7.317, 7.693, 6.078], [6.32, 3.353, 6.133], [7.269, 5.561, 12.435], [7.196, 3.001, 9.929], [10.498, 6.438, 8.522], [6.736, 5.884, 10.905], [8.454, 6.5, 12.992], [3.289, 8.769, 6.432], [4.272, 9.977, 6.951], [7.285, 8.235, 10.146], [0.558, 0.681, 12.172], [5.995, 5.66, 13.395], [1.027, 1.058, 5.813], [5.769, 3.028, 9.164], [3.034, 5.487, 7.998], [7.444, 3.494, 14.994], [7.544, 6.204, 6.721], [0.883, 5.462, 11.028], [8.376, 9.32, 7.962], [3.965, 2.245, 11.457], [8.503, 3.549, 10.662], [3.107, 3.1, 7.107], [0.102, 6.146, 6.943], [7.594, 2.522, 5.549], [7.888, 10.376, 5.681], [9.646, 2.379, 10.832], [9.104, 5.886, 6.414], [1.35, 9.315, 8.143], [2.072, 0.479, 12.922], [9.838, 10.492, 9.824], [9.197, 4.698, 9.791], [2.081, 4.222, 7.643], [1.308, 1.248, 7.418], [0.946, 4.78, 6.635], [2.177, 1.953, 5.034], [2.717, 3.354, 11.332], [8.712, 1.345, 7.742], [7.015, 9.57, 11.053], [7.343, 9.203, 6.682], [6.665, 4.953, 6.141], [4.696, 2.129, 9.974], [1.139, 9.95, 5.554], [5.634, 9.585, 11.813], [4.102, 5.727, 9.208], [8.544, 0.18, 8.866], [5.803, 9.532, 7.073], [6.145, 2.661, 7.612], [0.892, 7.412, 6.293], [7.179, 6.339, 8.3], [8.032, 4.06, 12.134], [1.163, 3.965, 8.97], [0.164, 1.105, 10.672], [2.012, 0.276, 8.53], [4.918, 3.121, 5.296], [3.368, 5.819, 10.647], [10.025, 1.533, 5.452], [1.582, 1.057, 9.867], [7.568, 2.469, 16.226], [5.139, 4.509, 9.12], [3.613, 2.255, 5.807], [4.983, 7.091, 9.251], [5.032, 2.65, 12.568], [2.362, 9.789, 24.216], [9.368, 8.117, 25.347], [0.629, 5.681, 23.738], [7.663, 6.183, 17.728], [9.381, 2.816, 23.171], [9.206, 2.758, 19.138], [9.377, 4.691, 24.244], [3.938, 5.636, 19.678], [5.854, 7.718, 21.575], [7.619, 6.872, 25.474], [2.279, 4.366, 15.977], [7.673, 1.239, 22.983], [5.866, 1.725, 24.921], [2.283, 9.99, 20.41], [7.33, 9.103, 21.555], [4.606, 3.826, 19.601], [4.568, 0.856, 19.127], [9.297, 2.042, 21.185], [4.109, 0.39, 24.754], [7.61, 0.389, 24.765], [5.865, 8.126, 25.34], [4.34, 9.117, 21.564], [4.134, 3.768, 22.708], [5.896, 6.707, 19.839], [2.419, 7.303, 19.844], [4.12, 9.312, 26.057], [7.676, 1.202, 19.149], [9.369, 1.721, 24.937], [0.65, 6.137, 19.51], [2.429, 6.103, 16.781], [3.927, 0.632, 20.98], [4.129, 5.684, 23.737], [4.087, 6.393, 21.751], [2.368, 1.725, 24.919], [7.661, 6.434, 21.766], [2.357, 7.218, 23.54], [7.833, 5.751, 19.589], [4.12, 1.243, 22.965], [0.623, 3.802, 22.705], [5.905, 1.689, 21.188], [2.365, 2.793, 23.119], [5.879, 4.698, 24.234], [0.658, 6.679, 17.574], [0.608, 0.387, 24.764], [5.859, 7.218, 23.534], [4.118, 6.87, 25.477], [7.378, 3.792, 19.606], [0.614, 9.307, 26.065], [6.157, 2.612, 17.094], [7.762, 0.572, 21.054], [7.608, 9.31, 26.065], [4.192, 6.18, 17.776], [2.378, 4.695, 24.235], [0.619, 6.866, 25.483], [7.61, 3.768, 22.731], [7.634, 5.682, 23.736], [0.559, 1.252, 22.94], [2.137, 1.406, 14.23], [10.75, 1.436, 19.094], [5.867, 9.79, 24.205], [5.886, 2.443, 19.051], [2.14, 4.863, 19.066], [9.377, 8.121, 21.605], [0.629, 0.602, 20.928], [5.868, 2.769, 23.127], [2.364, 8.121, 25.345], [9.417, 9.97, 20.554], [0.626, 6.522, 21.693], [0.635, 9.1, 22.036], [9.371, 7.214, 23.539], [9.362, 9.785, 24.219], [2.366, 8.151, 21.621], [8.862, 2.887, 17.179], [10.248, 8.203, 12.325], [0.857, 3.348, 14.249], [9.53, 8.376, 15.091], [4.106, 7.671, 12.932], [7.302, 1.556, 13.127], [2.058, 9.372, 13.203], [7.775, 0.942, 15.72], [9.757, 4.67, 19.504], [1.354, 9.308, 15.494], [2.901, 7.393, 15.44], [7.325, 8.529, 14.228], [5.947, 7.764, 17.386], [2.358, 1.934, 21.201], [2.56, 5.348, 13.108], [9.067, 5.711, 15.643], [3.255, 9.454, 18.017], [9.338, 7.279, 19.808], [9.051, 9.88, 17.241], [2.382, 2.579, 17.886], [4.668, 3.958, 14.705]]}, "run_times": ["melt and quench of 2 cells with the learned potential PET-MAD, 64 runs (165 atoms): 3,746 to 5,618 s each on 4 vCPUs (AMD EPYC).", "r²SCAN relaxation, 124 runs (165 atoms): 135 to 843 s each on 16 vCPUs (AMD EPYC, Intel Xeon).", "HSE06 single point, 4 runs (165 atoms): 507 to 550 s each on 16 vCPUs (AMD EPYC)."]}